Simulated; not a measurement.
{"formula": "Li3ScNp2Se6", "space_group": "C2/m", "property": "orbital make-up of the electronic states", "method": {"name": "r²SCAN, with Löwdin's projections of the states", "program": "our DFT code", "known_error": "In our tests on 61 crystals, our DFT code and VASP agreed within 0.05 eV on a centre and 1 point on a share nine times in ten, but another choice of orbitals often changes a share by 10 to 60% of itself, and typically moves a centre by 0.1 eV, or by 0.3 for an early metal's d and 0.7 for a metal's p."}, "notes": ["Our DFT code projects the states on free atoms' orbitals, made orthogonal by Löwdin's method, and our own script averages over energy, so counts and shares are approximate.", "A shell's centre is the mean energy of the middle 80% of its filled states, over all its element's atoms, and its marks are the means around their 10% and 90% points. Its count includes its share of the bonds, so a formally empty shell has one too.", "In reality the 5f states of Np are much changed by spin–orbit coupling and by correlation, which are left out, so their figures are only a rough guide.", "The shares of the highest filled and the lowest empty state are means over any states that are degenerate with them. Those within 0.3 eV can differ, since a flatter band nearby can outweigh that state.", "The rest of the states lies in shells that aren't named, such as most elements' outer s, or in no orbital, as between the atoms. Most metals' empty p shells aren't projected on, so their neighbours' counts and shares take in part of that weight.", "The d shells of Sc and Np are wide enough to take in part of the neighbours' states, so their weight in the filled states can be too high.", "These states are calculated without spin–orbit coupling, which would split Se 4p, and could mix or swap the make-up of the band edges.", "The remaining notes are on the crystal's structure and ground state.", "A partly filled 5f shell has several states in r²SCAN, and a calculation can end in one that is up to 0.1 eV per atom above the lowest, with another gap and another ranking of the magnetic orders.", "The ground state's moments on neptunium are the spins alone, without the orbital moments that spin–orbit coupling brings. The real moments on neptunium, and their order, may be quite different, or they may vanish.", "r²SCAN puts the filled 5f levels of neptunium too high and the empty ones too low, so the real gap may be much wider than r²SCAN's.", "The ground state's two gaps alone don't show whether spin–orbit coupling has inverted the bands.", "With spin–orbit coupling a gap in r²SCAN is usually too narrow, unless the bands are inverted, so it needn't be nearer the real one than the gap without.", "r²SCAN can choose the wrong magnetic order, or give one to a crystal that really has none."], "caution": "The crystal's structure or ground state is in some doubt; see the notes after the results.", "structure": {"cell": {"a": 7.066, "b": 12.299, "c": 6.875, "beta": 109.73}, "sites": [["Li", "2a", 0, 0, 0], ["Li", "4g", 0, 0.343, 0], ["Sc", "2d", 0, 0.5, 0.5], ["Np", "4h", 0, 0.1668, 0.5], ["Se", "4i", 0.2664, 0, 0.7484], ["Se", "8j", 0.2398, 0.3431, 0.7522]], "relaxed_in": "r²SCAN", "starting_structure": "a calculated one from the Alexandria database"}, "values": {"filled_shells": {"Sc 3d": {"electrons_per_atom": 1.6, "centre_eV": null, "lower_mark_eV": null, "upper_mark_eV": -1.8}, "Np 6d": {"electrons_per_atom": 2.0, "centre_eV": null, "lower_mark_eV": null, "upper_mark_eV": -2.2}, "Np 5f": {"electrons_per_atom": 4.2, "centre_eV": -0.72, "lower_mark_eV": -2.1, "upper_mark_eV": -0.3}, "Se 4p": {"electrons_per_atom": 4.8, "centre_eV": -3.1, "lower_mark_eV": -4.4, "upper_mark_eV": -2.0}}, "shares_within_0.3_eV_of_the_valence_band_top_percent": {"Np 5f": 77, "Se 4p": 18, "Np 6d": 2, "Sc 3d": 2, "the rest": 1}, "shares_within_0.3_eV_of_the_conduction_band_bottom_percent": {"Np 6d": 42, "Sc 3d": 34, "Se 4p": 9, "Np 5f": 8, "the rest": 7}, "shares_of_the_highest_filled_state_percent": {"Np 5f": 66, "Se 4p": 33, "the rest": 1}, "shares_of_the_lowest_empty_state_percent": {"Np 6d": 49, "Sc 3d": 35, "Se 4p": 7, "Np 5f": 1, "the rest": 7}, "other_spins_edge_below_the_valence_band_top_eV": 1.49, "other_spins_edge_above_the_conduction_band_bottom_eV": 0.34, "top_and_bottom_have_opposite_spins": false}, "ground_state": {"method": "r²SCAN", "program": "our DFT code", "energy_above_hull_meV_per_atom": 20, "magnetic_order": "ferromagnetic", "kind_of_order_is_decided_in_this_method": false}, "notes_on_the_results": {"notes": ["Part of Sc 3d lies far down, among the s bands, which pull its lower mark down to −8.3 eV, and can pull its centre too, which comes out at −3.21 eV, so neither is given as a value.", "Part of Np 6d lies far down, among the s bands, which pull its lower mark down to −13.1 eV, and can pull its centre too, which comes out at −4.59 eV, so neither is given as a value.", "Energies are from the valence-band top, and states are counted down to −12 eV, or −17 for Sc 3d, Np 6d and Se 4p. A shell may have gaps between its marks, so its centre is a mean and needn't be a level. Weight in a distant band can pull a mark far out, and the centre too.", "The remaining notes are on the crystal's structure and ground state.", "The magnetic order is undecided, since the lowest states are too close to rank with confidence.", "The gap depends on the order: in r²SCAN and on the same k-points, another state, with opposed spins and no net moment, has a gap that is 0.22 eV wider."]}, "run_times": {"this_property": ["Our DFT code, r²SCAN single point with density of states (12 atoms, 5×5×5 k-mesh, 900-point k-mesh for the density of states, spin-polarised): 11 min on 16 vCPUs (Intel Xeon)."]}}